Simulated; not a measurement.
{"formula": "Hg3Te2I2", "space_group": "C2/c", "property": "band gap", "method": {"name": "HSE06, without phonons or spin–orbit coupling, but for the values that name the coupling", "program": "dft", "known_error": "In our tests on 150 semiconductors to which it gave 1 to 4 eV, HSE06 missed the measured gap by 0.3 eV on average, and was up to about 1 eV too narrow in ionic ones."}, "notes": ["The change that spin–orbit coupling makes to the gap is from HSE06 made self-consistent with it.", "HSE06's band edges weren't searched for again with the coupling, so its gap with that may really be narrower.", "In our tests on 16 gaps under 4 eV, HSE06 with the coupling was 0.2 eV narrower than measured on average, and it can be 1 eV narrower in an ionic crystal."], "caution": "The crystal's structure or ground state is in some doubt; see the notes after the results.", "values": {"band_gap_eV": 2.24, "gap_type": "direct", "valence_top_at": "Γ", "conduction_bottom_at": "Γ", "least_direct_gap_eV": 2.24, "band_gap_with_spin_orbit_eV": 1.95, "least_direct_gap_with_spin_orbit_eV": 1.95}, "measured": ["Measured: band gap 1.93 eV.", "Measured: band gap 2.1 eV (monoclinic)."], "structure": {"cell": {"a": 14.306, "b": 9.71, "c": 14.455, "beta": 100.12}, "sites": [["Hg", "4c", 0.25, 0.25, 0], ["Hg", "4e", 0, 0.6771, 0.25], ["Hg", "8f", 0.0253, 0.2756, 0.485], ["Hg", "8f", 0.1243, 0.0112, 0.1736], ["Te", "8f", 0.1426, 0.2647, 0.6541], ["Te", "8f", 0.1441, 0.2827, 0.1357], ["I", "8f", 0.1091, 0.0175, 0.3868], ["I", "8f", 0.1303, 0.4801, 0.3839]], "relaxed_in": "r²SCAN+rVV10", "starting_structure": "a measured one from the Crystallography Open Database"}, "ground_state": {"method": "r²SCAN+rVV10", "program": "dft", "energy_above_hull_meV_per_atom": 0, "band_gap_eV": 1.77, "band_gap_with_spin_orbit_eV": 1.52, "magnetic_order": "none"}, "notes_on_the_results": {"notes": ["The remaining notes are on the crystal's structure and ground state.", "The ground state's band edges weren't searched for again with spin–orbit coupling, so its gap with that may be too wide."]}, "run_times": {"this_property": ["HSE06 single point with band energies, 2 runs (28 atoms): 23 s (4 k-points, bands at 1 k-point) and 83 s (9 k-points, bands at 6 k-points) on 32 vCPUs (Intel Xeon).", "HSE06+SOC single point with band energies (28 atoms, 4 k-points, bands at 1 k-point): 2.3 min on 32 vCPUs (Intel Xeon).", "Together these used 2.2 vCPU-hours."]}}